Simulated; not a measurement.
{"property": "capture of carriers at a defect's level", "host": "monoclinic HfO₂", "formula": "HfO2", "space_group": "P2_1/c", "defect": "La on a site of Hf next to S on a site of O", "symbol": "La_Hf–S_O", "level": "(0/-1)", "lies_on": "site 2 of O's 2 kinds (3 Hf at a mean 2.08 Å in the crystal)", "series": ["Capture at the levels of La_Hf–S_O in monoclinic HfO₂", "Capture at the (0/-1) level of La_Hf in monoclinic HfO₂, alone and with a neighbouring defect", "Capture at the (0/-1) level of S_O in monoclinic HfO₂, alone and with a neighbouring defect"], "method": "Every value is calculated by DFT, and not measured, in our plane-wave PAW DFT code. Each is under its method's name: the screened hybrid HSE06; DD-r²SCAN, which is r²SCAN with a share of 1/ε∞ = 0.22 of unscreened exact exchange; the middle-range hybrid HISS; or plain r²SCAN, whose gap is too narrow. The cell has 144 sites, on r²SCAN's lattice, with one mean-value k-point and smooth cutoffs centred on 510 eV (HSE06 and HISS) and 540 eV (DD-r²SCAN and r²SCAN). Each charge's start came from a search of many sites, shapes and spins in r²SCAN and HSE06, on an earlier build. HSE06 relaxed those starts. To find two states that a downhill path joins, one charge's structure is then given the other charge and relaxed. Each method relaxed both states at those spins, and followed each along the line through the minima, with closed shells kept unpolarised. Lower electronic states were searched for at both minima's structures, and not at the other points. The points take a looser SCF tolerance than the default, which moved a test's energy by under 0.2 meV. Where the carrier leaves its orbital on the defect, the difference of the two curves is extended as a straight line. Levels have Kumagai and Oba's correction (Phys. Rev. B 89, 195205), and count from that method's own band edges. The ions beyond the cell are added, as a second vibration that a point charge displaces, to the relaxation energies, Huang–Rhys factors, light, barriers and cross-sections. Cross-sections follow Alkauskas, Yan and Van de Walle (Phys. Rev. B 90, 075202), on each method's anharmonic curves. All take HSE06's electron–phonon coupling with the bands within 26 meV of the edge, uncorrected for the cell's charge, and a point charge's Sommerfeld factor at HSE06's harmonic mean mass. That analysis is by our own code. There is no spin–orbit coupling, dispersion term, vibrational entropy or narrowing of the gap by vibrations.", "lab_check": {"result": "This kind missed most of the marks that were set before it was compared with measurements. Only its levels passed. The figures are HSE06's, mostly for Si, Ge and GaN, and no gate oxide or silicon nitride was checked.", "levels": "Passed in HSE06 and DD-r²SCAN, and missed in the other two. 55 of 57 were found, and missed by 0.13 eV on average (10% of the gap), and by up to 0.67. DD-r²SCAN's missed by 0.13, HISS's by 0.18 and r²SCAN's by 0.28. Differences within a host missed by 0.14 eV, which is 90% of their mean size, though those over 0.2 eV had the right sign in 93% of pairs. The only three in oxides (Ga₂O₃ and ZnO) were all about 0.4 eV too shallow (34 to 71% of their depth). HSE06's gaps of GaN and AlN are 8% too narrow, and the other hybrids' 5 to 16% too wide. Oxides' gaps may be further off.", "relaxation_energies": "Missed. 20 were too large by 0.17 eV on average (53% of the measured mean), as an offset and not a factor, and the other hybrids' were larger still. In GaN about 0.07 eV of that comes from how the measured ones are defined. Changes within a host were good to 28%, and those over 0.1 eV had the right sign in 96% of pairs. Ten phonon energies were 37% too low, largely as they leave out the ions beyond the cell.", "light": "Missed. All 16 energies were too low, by 0.45 eV on average (17%; DD-r²SCAN's missed by 12% and HISS's by 11%) and by up to 1.3 in ZnO, though changes over 0.2 eV within a host all had the right sign. Ten widths in GaN were within 11% on average, but their order was unreliable.", "cross_sections": "Missed badly. 30 of 44 got a value. The 16 that release under three times their relaxation energy were off by a median factor of 10, and by up to 10⁵. The other 14 were off by a median factor of about 6,000, and by up to 10¹⁰ or more, nearly all too low, as were all 7 at attractive centres.", "barriers": "Missed. The cross-sections' own had a value for only 11, which missed by 0.02 eV on average, or as much as their size. Of the 16 classical barriers on the curves, 8 were under 0.1 eV, and the rest were 0.12 to 2.3 eV. So a high barrier or a small cross-section here doesn't show that the real capture is slow."}, "known_error": "A random sample, of 69 levels of 25 defects, was repeated in HSE06 in a cell about twice as large, at one k-point. In gaps over 2 eV the levels moved by 0.3% of the gap on average, the relaxation energies by 1.5% of their mean and the barriers by 5% of theirs. In narrower gaps those were 1.3%, 7% and 27%, the last mostly in a few cases. Cross-sections typically moved under twofold, but at worst by over 10⁵ (in Ge). By the later, fuller set of those repeats, about one in nine distances between the minima, and one in seven Huang–Rhys factors, moved by 10% or more. Searching 26 crossings in all coordinates changed their barriers by about 20% of their mean, and lowered 5 by over 0.1 eV. In a small cell, VASP's HSE06 repeated 172 sums of the two relaxation energies to 0.3% of their mean in the wider gaps, and to 0.5% in the narrower. In one more it ended in another electronic state, and was 55% higher. A barrier that rests on an extended curve is rough. Searching 61 defects again, with three times the random moves, found a lower state at 7 of their 183 stable charges (4%).", "definitions": "Q is the mass-weighted distance along the straight line from the higher charge's minimum (x = 0) to the lower's (x = 1). A charge's relaxation energy is its energy at the other's structure above its own minimum. Its phonon energy is from the cell's curvature along Q about that minimum, and its Huang–Rhys factor counts the phonons in its relaxation. A barrier on the curves is the least classical energy at which the two states meet, with the carrier at its band's edge. Tunnelling or a crossing off the line can make a real activation energy far lower, and a repulsive centre's field adds to it. Marcus's is (released − λ)²/4λ, for the mean relaxation energy λ, where the two are within twofold. A capture is inverted if it releases more than the final charge's relaxation energy. Light's energies are vertical ones, between the level and that band's edge. They're given where they lie in the gap and both charges keep the carrier on the defect, and don't show that it glows. A width is at half height, for a Gaussian. It takes one vibration along the line for all those in the cell, and so is narrower than they would give wherever soft and stiff ones both take part. A cross-section is for direct capture by many phonons alone, into one final structure, and is the coefficient over √(3kT/m), with the density-of-states mass. It leaves out capture through excited or hydrogen-like states, other vibrations, Auger capture and light, so a real one can be far larger. The carrier is taken to be in its band, though many oxides trap holes by themselves. A host's atom between the sites, with an empty site beside it, has sometimes just swung aside by about 1 Å, with its bonds whole. A small v is a vacancy.", "notes_with_values_in_HSE06_unless_they_name_another_method": ["In this host HSE06 traps a hole with no defect, about 0.11 eV from its band's edge. So a defect binds one only by as much as its level is deeper than that.", "Some of these results are doubtful; see the notes after them."], "band_gap_eV": {"HSE06": 5.72, "DD-r²SCAN": 6.58, "HISS": 6.58, "r²SCAN": 4.59}, "level_above_valence_band_eV": {"HSE06": 1.97, "DD-r²SCAN": 2.39, "HISS": 2.47, "r²SCAN": 1.28}, "distance_between_the_minima_u½Å": {"HSE06": 2.87, "DD-r²SCAN": 2.87, "HISS": 2.84, "r²SCAN": 2.67}, "longest_move_of_an_atom_Å": {"HSE06": 0.26, "DD-r²SCAN": 0.27, "HISS": 0.28, "r²SCAN": 0.23}, "part_of_each_relaxation_energy_from_ions_beyond_the_cell_eV": 0.28, "states": [{"charge": 0, "net_spin_μB": 1, "structure_in_HSE06": "One La lies on a 7-fold site of Hf, with 6 O at 2.23 to 2.44 Å and 1 S at 2.94 Å. One S lies between the sites, with 7 O at 2.32 to 2.96 Å, 3 Hf at 2.45 to 2.74 Å and 1 La at 2.94 Å. A 3-fold site of O is empty, 2.19 Å from the La and 1.06 Å from the S. Those two atoms are 2.94 Å apart.", "relaxation_energy_eV": {"HSE06": 1.03, "DD-r²SCAN": 1.06, "HISS": 1.11, "r²SCAN": 0.88}, "phonon_energy_meV": {"HSE06": 30, "DD-r²SCAN": 30, "HISS": 32, "r²SCAN": 28}, "Huang_Rhys_factor": {"HSE06": 28.0, "DD-r²SCAN": 29.0, "HISS": 30.0, "r²SCAN": 25.0}}, {"charge": -1, "net_spin_μB": 0, "structure_in_HSE06": "One La lies on a 7-fold site of Hf, with 6 O at 2.24 to 2.48 Å and 1 S at 2.76 Å. One S lies 0.91 Å from a 3-fold site of O, with 3 Hf at 2.40 to 2.83 Å, 8 O at 2.63 to 3.07 Å and 1 La at 2.76 Å. Those two atoms are 2.76 Å apart. Only an atom's twelve nearest neighbours are counted, and others may be as near as the last.", "relaxation_energy_eV": {"HSE06": 1.34, "DD-r²SCAN": 1.39, "HISS": 1.45, "r²SCAN": 1.16}, "phonon_energy_meV": {"HSE06": 32, "DD-r²SCAN": 32, "HISS": 33, "r²SCAN": 31}, "Huang_Rhys_factor": {"HSE06": 37.0, "DD-r²SCAN": 38.0, "HISS": 38.0, "r²SCAN": 31.0}}], "electron_capture": {"reaction": "La_Hf–S_O(0) + e⁻ → La_Hf–S_O(-1)", "centre": "neutral", "energy_released_eV": {"HSE06": 3.75, "DD-r²SCAN": 4.19, "HISS": 4.1, "r²SCAN": 3.3}, "barrier_rests_on_an_extended_curve_in": "HSE06", "Marcus's_barrier_eV": {"HSE06": 1.39, "DD-r²SCAN": 1.79, "HISS": 1.56, "r²SCAN": 1.27}, "emitted_light_eV": {"HSE06": 2.41, "DD-r²SCAN": 2.8, "HISS": 2.66, "r²SCAN": 2.14}, "its_width_at_0_K_eV": {"HSE06": 0.6, "DD-r²SCAN": 0.61, "HISS": 0.63, "r²SCAN": 0.56}, "absorbed_light_that_frees_the_carrier_eV": {"HSE06": 4.78, "DD-r²SCAN": 5.25, "HISS": 5.21, "r²SCAN": 4.18}, "direct_multiphonon_cross_section_at_300_K_cm²": {"HSE06": 1.4e-24, "DD-r²SCAN": "under 1e-24", "HISS": "under 1e-24", "r²SCAN": 1.9e-23}, "in_HSE06": {"coupling_eV_per_u½Å": 0.0099, "coupling_taken_at": "La_Hf–S_O(-1)", "Sommerfeld_factor_at_300_K": 1.0, "coefficient_at_300_K_cm³_per_s": 1.3e-17, "cross_section_cm²": {"150 K": "under 1e-24", "450 K": 7.5e-23}}}, "hole_capture": {"reaction": "La_Hf–S_O(-1) + h⁺ → La_Hf–S_O(0)", "centre": "attractive", "energy_released_eV": {"HSE06": 1.97, "DD-r²SCAN": 2.39, "HISS": 2.47, "r²SCAN": 1.28}, "barrier_rests_on_an_extended_curve_in": "r²SCAN", "barrier_on_the_curves_eV": {"r²SCAN": 0.06}, "Marcus's_barrier_eV": {"HSE06": 0.13, "DD-r²SCAN": 0.28, "HISS": 0.28, "r²SCAN": 0.02}, "emitted_light_eV": {"HSE06": 0.94, "DD-r²SCAN": 1.33, "HISS": 1.36, "r²SCAN": 0.4}, "its_width_at_0_K_eV": {"HSE06": 0.46, "DD-r²SCAN": 0.47, "HISS": 0.48}, "absorbed_light_that_frees_the_carrier_eV": {"HSE06": 3.31, "DD-r²SCAN": 3.78, "HISS": 3.92, "r²SCAN": 2.44}, "doubts_on_the_cross_section": "With the coupling at La_Hf–S_O(-1) instead, HSE06 gives 1.5e-18 cm². An attractive centre often captures much faster through its hydrogen-like states. A value over 1.4e-14 cm² passes what s-wave scattering allows at 300 K, so it only shows that the capture is very fast.", "direct_multiphonon_cross_section_at_300_K_cm²": {"HSE06": 7.7e-17, "DD-r²SCAN": 2.5e-19, "HISS": 2.5e-19, "r²SCAN": 1.4e-14}, "its_range_among_the_hybrids_in_decades": 2.5, "in_HSE06": {"coupling_eV_per_u½Å": 0.011, "coupling_taken_at": "La_Hf–S_O(0)", "Sommerfeld_factor_at_300_K": 15.0, "coefficient_at_300_K_cm³_per_s": 5.1e-10, "cross_section_cm²": {"150 K": 5.5e-17, "450 K": 1.5e-16}, "its_activation_energy_near_300_K_eV": 0.03}}, "agreement_between_methods": {"the_level_lies": {"in the gap's lower half": "HSE06, DD-r²SCAN, HISS and r²SCAN"}, "the_lower_barrier_on_the_curves_is": {"the hole's": "HSE06, DD-r²SCAN, HISS and r²SCAN"}, "the_electron's_capture_is": {"inverted": "HSE06, DD-r²SCAN, HISS and r²SCAN"}, "the_hole's_capture_is": {"inverted": "HSE06, DD-r²SCAN, HISS and r²SCAN"}, "range_of_λ_among_the_hybrids_as_percent_of_its_mean": 8}, "atoms_in_HSE06": {"orbital_that_takes_the_carrier": "By Löwdin's projections at x = 0.5 and one k-point, which can make like atoms differ, it has 51% on S1 (mostly p) and 20% on O4 (mostly p), and 2% on the half of the atoms that is furthest from the defect.", "bonds_and_near_distances_that_change_most_Å_from_0_to_-1": ["S1–O4 2.32 → 2.72", "La1–S1 2.937 → 2.760", "Hf4–S1 3.300 → 3.201", "Hf5–S1 3.430 → 3.525", "Hf3–S1 2.740 → 2.829", "O11–Hf3 2.217 → 2.297", "Hf5–O10 2.125 → 2.191"], "columns": "atom | place at x = 0, in Å from the defect's middle | move to x = 1, in Å | moments at x = 0 and 1, in μB | Bader charges likewise", "nearest_atoms": ["La1 | -0.38 -0.35 -1.61 | 0.00 -0.01 -0.01 | 0.04 0.00 | 2.15 2.13", "S1 | 0.08 -0.04 1.28 | -0.04 0.00 -0.19 | 0.48 0.00 | -0.78 -1.19", "O1 | 0.76 1.46 -2.27 | 0.01 -0.01 -0.02 | 0.00 0.00 | -1.35 -1.35", "O2 | 1.59 -1.34 -1.17 | 0.02 0.00 -0.04 | 0.01 0.00 | -1.36 -1.36", "O3 | -1.21 -1.86 -3.10 | -0.01 -0.01 -0.02 | 0.00 0.00 | -1.39 -1.40", "O4 | -0.23 1.43 3.05 | -0.11 0.14 0.19 | 0.28 0.00 | -1.22 -1.36", "Hf1 | -1.07 2.12 1.09 | 0.02 -0.03 0.04 | 0.03 0.00 | 2.67 2.66", "Hf2 | 2.35 -0.82 0.66 | -0.06 0.00 0.01 | 0.02 0.00 | 2.67 2.66", "O5 | -1.64 -1.94 -0.30 | -0.04 -0.04 -0.04 | 0.02 0.00 | -1.39 -1.39", "O6 | -1.64 0.85 -3.30 | -0.01 0.00 -0.01 | 0.00 0.00 | -1.40 -1.40", "O7 | -2.07 1.00 -0.48 | -0.04 0.00 -0.01 | 0.00 0.00 | -1.40 -1.40", "O8 | 1.02 -2.41 1.24 | 0.04 -0.06 0.00 | 0.04 0.00 | -1.34 -1.36", "Hf3 | -1.31 -0.28 3.63 | 0.05 0.06 -0.03 | 0.00 0.00 | 2.75 2.75", "O9 | 0.82 2.93 1.26 | -0.01 0.01 0.04 | 0.00 0.00 | -1.37 -1.37", "Hf4 | -3.10 -0.68 0.64 | 0.03 0.01 -0.02 | 0.00 0.00 | 2.77 2.77", "Hf5 | 1.61 2.35 3.21 | -0.08 -0.02 0.02 | 0.01 0.00 | 2.77 2.77", "O10 | 3.15 3.43 2.22 | -0.01 -0.01 0.01 | 0.00 0.00 | -1.41 -1.42", "O11 | -2.37 -1.80 4.85 | 0.00 0.00 -0.01 | 0.00 0.00 | -1.40 -1.40", "O12 | 0.43 3.87 3.90 | 0.04 0.09 -0.01 | 0.01 0.00 | -1.36 -1.36"]}, "curves_in_HSE06": {"columns": "x | Q in u½Å | the cell's energy in eV above its own minimum, of La_Hf–S_O(0) | of La_Hf–S_O(-1). Brackets mark a point that the curve leaves out, as one charge's electrons are changing their state there or before it, and a dash one that wasn't obtained.", "points": ["-1.56 | -4.50 | 2.563 | (6.683)", "-1.17 | -3.35 | 1.407 | (5.129)", "-0.79 | -2.27 | 0.620 | 3.537", "-0.41 | -1.18 | 0.159 | 2.166", "0.00 | 0.00 | 0.000 | 1.056", "0.25 | 0.72 | 0.053 | 0.583", "0.50 | 1.44 | 0.202 | 0.255", "0.75 | 2.15 | 0.437 | 0.063", "1.00 | 2.87 | 0.748 | 0.000", "1.37 | 3.94 | 1.340 | 0.134", "1.79 | 5.14 | 2.180 | 0.594", "2.22 | 6.38 | (3.166) | 1.398", "2.67 | 7.67 | – | 2.602"]}, "host_crystal": {"primitive_cell_Å": ["5.1136 0.0000 -0.0068", "0.0000 5.1816 0.0000", "-0.8647 0.0000 5.2237"], "supercell_matrix": [[-1, 2, -1], [1, 2, 1], [2, -1, -1]], "nearest_image_Å": 12.4, "means_over_directions_in_r²SCAN": {"optical_permittivity": 4.55, "static_permittivity": 17.6, "mean_longitudinal_optical_phonon_meV": 83}, "masses_of_one_band_and_valley_in_HSE06": {"electron": {"density_of_states": 1.6, "harmonic_mean": 1.3}, "hole": {"density_of_states": 3.1, "harmonic_mean": 2.7}}}, "notes_on_the_results": {"notes_with_values_in_HSE06_unless_they_name_another_method": ["In La_Hf–S_O(0), S has left its site.", "La_Hf–S_O(0) is never the lowest charge (a negative U), by at least 0.35 eV: +1 and -1 are equal at 2.32 eV from the valence band's edge."]}, "run_times": ["HSE06 relaxation and search for lower electronic states in our DFT code, 3 runs (144 atoms): 33 to 42 s each on one H100.", "HSE06 in our DFT code: both charges' relaxations, the points of both curves, and the searches for lower electronic states (144 atoms): 283 s on one H100.", "HSE06 relaxation of the perfect supercell, and band edges in the primitive cell, in our DFT code (144 atoms): 19 s on one H200.", "HSE06 electron–phonon couplings with the band edges in our DFT code (144 atoms): 150 s on one H100.", "DD-r²SCAN in our DFT code: both charges' relaxations, the points of both curves, and the searches for lower electronic states (144 atoms): 381 s on one H100.", "DD-r²SCAN relaxation of the perfect supercell, and band edges in the primitive cell, in our DFT code (144 atoms): 17 s on one H200.", "HISS in our DFT code: both charges' relaxations, the points of both curves, and the searches for lower electronic states (144 atoms): 321 s on one H100.", "HISS relaxation of the perfect supercell, and band edges in the primitive cell, in our DFT code (144 atoms): 49 s on one H200.", "r²SCAN in our DFT code: both charges' relaxations, the points of both curves, and the searches for lower electronic states (144 atoms): 1,271 s on 32 vCPUs (AMD EPYC 9755).", "r²SCAN relaxation of the perfect supercell, and band edges in the primitive cell, in our DFT code (144 atoms): 20 s on 32 vCPUs (AMD EPYC)."]}